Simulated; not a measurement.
{"formula": "NiNb2O6", "space_group": "P321", "property": "orbital make-up of the electronic states", "method": {"name": "r²SCAN+U (U = 2.4 eV on Ni), with Löwdin's projections of the states", "program": "our DFT code", "known_error": "In our tests on eleven compounds of Cr to Ni, VASP's U, which acts on other orbitals than our DFT code's, gave the d states 1 to 9 points more of the valence edge, in one made the lowest empty state another band's, and moved the d states' centre up by up to 0.4 eV and the anion's p down by up to 0.6 in the five where those were compared, while another choice of orbitals often changes a share by 10 to 60% of itself."}, "notes": ["Our DFT code projects the states on free atoms' orbitals, made orthogonal by Löwdin's method, and our own script averages over energy, so counts and shares are approximate.", "A shell's centre is the mean energy of the middle 80% of its filled states, over all its element's atoms, and its marks are the means around their 10% and 90% points. Its count includes its share of the bonds, so a formally empty shell has one too.", "What a shell has below the lowest energy that is counted, as in the 2s bands of N, O and F, is left out, so its count can be short.", "Energies are from the valence-band top, and states are counted down to −12 eV. A shell may have gaps between its marks, so its centre is a mean and needn't be a level. Weight in a distant band can pull a mark far out, and the centre too.", "The U lowers the filled states of the shell that it acts on and raises the empty ones, so these figures depend on its size.", "The shares of the highest filled and the lowest empty state are means over any states that are degenerate with them. Those within 0.3 eV can differ, since a flatter band nearby can outweigh that state.", "The rest of the states lies in shells that aren't named, such as most elements' outer s, or in no orbital, as between the atoms. Most metals' empty p shells aren't projected on, so their neighbours' counts and shares take in part of that weight.", "The remaining notes are on the crystal's structure and ground state.", "In our tests on oxides of divalent Mn or Ni, the gap in r²SCAN with a U was mostly too narrow, by up to 1.8 eV.", "r²SCAN+U can choose the wrong magnetic order, or give one to a crystal that really has none."], "structure": {"cell": {"a": 8.652, "c": 4.584}, "sites": [["Ni", "1a", 0, 0, 0], ["Ni", "2d", "1/3", "2/3", 0.4912], ["Nb", "3e", 0.6305, 0, 0], ["Nb", "3f", 0.2961, 0, 0.5], ["O", "6g", 0.1043, 0.5441, 0.7381], ["O", "6g", 0.1089, 0.881, 0.7632], ["O", "6g", 0.2115, 0.7794, 0.2563]], "relaxed_in": "r²SCAN+U (U = 2.4 eV on Ni)", "starting_structure": "a calculated one from the Alexandria database"}, "values": {"filled_shells": {"Ni 3d": {"electrons_per_atom": 8.2, "centre_eV": -2.42, "lower_mark_eV": -5.1, "upper_mark_eV": -0.6}, "Nb 4d": {"electrons_per_atom": 2.5, "centre_eV": -4.04, "lower_mark_eV": -5.6, "upper_mark_eV": -1.6}, "O 2p": {"electrons_per_atom": 4.9, "centre_eV": -2.82, "lower_mark_eV": -5.3, "upper_mark_eV": -0.7}}, "shares_within_0.3_eV_of_the_valence_band_top_percent": {"O 2p": 70, "Ni 3d": 24, "Nb 4d": 4, "the rest": 3}, "shares_within_0.3_eV_of_the_conduction_band_bottom_percent": {"Nb 4d": 79, "O 2p": 11, "Ni 3d": 6, "the rest": 4}, "shares_of_the_highest_filled_state_percent": {"O 2p": 72, "Ni 3d": 23, "Nb 4d": 3, "the rest": 2}, "shares_of_the_lowest_empty_state_percent": {"Nb 4d": 82, "O 2p": 11, "Ni 3d": 2, "the rest": 5}}, "ground_state": {"method": "r²SCAN+U", "program": "our DFT code", "energy_above_hull_meV_per_atom": 17, "magnetic_order": "antiferromagnetic"}, "notes_on_the_results": {"notes": ["The remaining notes are on the crystal's structure and ground state.", "The crystal lies 17 meV per atom above another structure of this formula, a measured one (COD 2002316) in space group Pbcn."]}, "run_times": {"this_property": ["Our DFT code, r²SCAN+U single point with density of states (54 atoms, 48 k-points, 384-point k-mesh for the density of states, spin-polarised): 8.3 min on 16 vCPUs (AMD EPYC)."]}}